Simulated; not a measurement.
{"formula": "Cu2CdGeTe3S", "space_group": "Cm", "property": "point defect", "of": {"defect": "Ge vacancy"}, "method": {"name": "HSE06 supercell at one k-point, with the atoms held where r²SCAN+rVV10 left them after a search in PBEsol, and corrected for its size", "program": "VASP 6.6.1, with our DFT code for the band gap and the permittivities, and pydefect 0.10.1 for the correction", "known_error": "This sort of defect wasn't checked systematically, but donors' levels deeper than 0.1 eV were 0.3 eV from measured ones on average, and anion vacancies' 0.5 eV."}, "notes": ["The remaining notes are on the crystal's structure and ground state.", "The ground state's two gaps alone don't show whether spin–orbit coupling has inverted the bands.", "r²SCAN+rVV10 puts Cu's and Ag's filled d levels too high, so such a compound's gap is typically 0.6 to 1.1 eV too narrow, and can close."], "caution": "Some of these results are doubtful; see the notes after them.", "values": {"host_band_gap_eV": 0.76, "stable_charges": null, "transition_levels": [{"charges": "+2/0", "above_valence_band_eV": null, "below_conduction_band_eV": null}, {"charges": "0/-1", "above_valence_band_eV": null, "below_conduction_band_eV": null}, {"charges": "-1/-2", "above_valence_band_eV": null, "below_conduction_band_eV": null}]}, "structure": {"cell": {"a": 8.445, "b": 8.477, "c": 7.086, "beta": 125.56}, "sites": [["Cu", "4b", 0, 0.2242, 0], ["Cd", "2a", 0.4713, 0, 0.4572], ["Ge", "2a", 0.0076, 0, 0.4664], ["Te", "2a", 0.6253, 0, 0.1921], ["Te", "4b", 0.1309, 0.2377, 0.7524], ["S", "2a", 0.0962, 0, 0.2144]], "relaxed_in": "r²SCAN+rVV10", "starting_structure": "a calculated one from the Open Quantum Materials Database"}, "ground_state": {"method": "r²SCAN+rVV10", "program": "our DFT code", "energy_above_hull_meV_per_atom": 34, "magnetic_order": "none"}, "notes_on_the_results": {"notes": ["Charges from +2 to −4 were calculated, in a supercell of 48 atoms whose images lie 11.0 Å apart. There, at one mean-value k-point, away from Γ, VASP relaxed 41 defect structures with PBEsol, and then, with r²SCAN+rVV10, the best at each charge that the defect held. A relaxation stops, often at its first step in the second functional, once it is predicted to gain under 4 meV more in the first or 8 meV in the second, and that gain is counted. One that runs out of steps may have up to 50 meV left. The size correction (after Kumagai and Oba) uses a static permittivity of 12.4 to 13.9 by axis, from our DFT code's perturbation theory with r²SCAN. That functional gives this crystal a direct gap of only 0.28 eV, so the permittivity is a rough one, from a coarse k-mesh that avoids the points of high symmetry.", "VASP then ran HSE06 on six of the defect's structures and on the perfect cell, with the atoms held. Those are the states that were stable in r²SCAN or might become so, and the hybrid hasn't tested any other charge. The valence-band top is the perfect cell's highest level, moved by r²SCAN's step from its k-point to the true top, and the gap of 0.8 eV is HSE06's by our DFT code. These values leave out spin–orbit coupling, which narrows the ground state's gap by 0.08 eV.", "A carrier is widely spread in the hybrid. In so small a cell its exchange with itself and the size correction then make its level too deep, so that isn't settled.", "As the Fermi level rises through the gap, the defect's charge seems to go from +2 to 0, then −1, then −2. (+2/0) isn't settled, and came out 0.31 eV above the valence-band top and 0.45 eV below the conduction-band bottom. It takes more than one electron at once, but there the charge +1 lies 0.08 eV higher, so near that a negative U isn't shown. (0/−1) isn't settled, and came out 0.41 eV above the valence-band top and 0.34 eV below the conduction-band bottom. (−1/−2) isn't settled, and came out 0.49 eV above the valence-band top and 0.27 eV below the conduction-band bottom.", "Counting from the valence-band top, the study from r²SCAN+rVV10's energies, in the same gap, has (+2/−2) unsettled at 0.32 eV; (−2/−3) at 0.62 eV. Not all of that study's levels are settled.", "At a charge of −2, with two unpaired electrons and 50% of the atoms' spin on three Te, its nearest S (at first 2.30 Å away) moves about 0.15 Å inwards, and its 3 nearest Te (at first 2.61 Å away) move about 0.2 Å inwards. At a charge of −1, with one unpaired electron and 48% of the atoms' spin on two Te, its nearest S (at first 2.30 Å away) moves about 0.15 Å inwards, and its 3 nearest Te (at first 2.61 Å away) move by 0.1 to 0.3 Å inwards. At a charge of 0, one Te atom nearby moves 1.1 Å towards the site, and then has 1 Cu at 2.53 Å, 1 Cd at 2.88 Å and 1 Te at 3.03 Å. At a charge of +2, one Te atom nearby moves 2.4 Å, into the empty site, and then has 1 S at 2.51 Å and 2 Te at 2.83 Å.", "At a charge of 0 and −1 a carrier has a wide orbital, which in so small a cell gains up to 0.11 eV too much by exchange with itself, so it may be bound that much less.", "At a charge of −2 or above, the vacancy's holes can bond the anions around it in many ways. So further starting structures brought those anions together, or moved one towards the empty site. The most promising new structures, if any, were also relaxed in r²SCAN+rVV10, and count where it finds them clearly lower. A still lower one isn't ruled out. That near the conduction-band bottom, and at so high a charge, (−1/−2) may not lie in the gap at all, given the error of the correction for the cell's size.", "Each charge's spin was chosen at a k-point that splits degenerate levels, and in PBEsol unless another came close there, so a higher one may be the true one. At a charge of +2 it has in effect become Te on Ge's site beside a vacancy of Te. No barrier to that change was calculated, so a plain vacancy may persist, with other levels. Only the nearest neighbours are listed, so longer bonds may be left out.", "The closed shell at a charge of −4 didn't come out stable, but may be, since in r²SCAN the size correction and the valence-band top's move to HSE06's come to over two thirds of its level's height."]}, "run_times": {"this_property": ["Our DFT code, r²SCAN single point, 2 runs (8 atoms): 8 s (48 k-points) and 20 s (200 k-points) on 4 vCPUs (AMD EPYC).", "Our DFT code, r²SCAN single point with band energies (8 atoms, 120 k-points, bands at 172 k-points): 15 s on 16 vCPUs (AMD EPYC).", "Our DFT code, r²SCAN single point with band energies, 2 runs (8 atoms): 13 s (120 k-points, bands at 10 k-points) and 16 s (100 k-points, bands at 4 k-points) on 4 vCPUs.", "Our DFT code, HSE06 single point with band energies, 2 runs (8 atoms, 75 k-points): 62 s (bands at 3 k-points) and 2.4 min (bands at 5 k-points) on 16 vCPUs.", "Our DFT code, HSE06 single point (8 atoms, 75 k-points): 70 s on 16 vCPUs (AMD EPYC).", "Our DFT code, r²SCAN DFPT permittivity and Born charges with their ground state (8 atoms, 45 k-points): 10 min on 4 vCPUs (Intel Xeon 6975P-C).", "Our DFT code, r²SCAN DFPT Γ-point phonons with their ground state (8 atoms, 45 k-points): 47 min on 4 vCPUs (Intel Xeon 6975P-C).", "pydefect, finite-size charge corrections, 40 runs: 2 to 3 s each on 4 vCPUs, summing to 92 s.", "Its runs, timed or not, include those on the perfect crystal, and the semilocal search for the defect's structures."]}}